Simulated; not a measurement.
{"formula": "CaCdSnCl6", "space_group": "P-31c", "property": "Bader charges", "method": {"name": "r²SCAN+rVV10, with Bader's analysis of the density", "program": "our DFT code", "known_error": "In our tests on over 100 crystals, our DFT code's and VASP's mean charges of an element differed by 0.01 e in the median, and by about 0.3 e at most, in perchlorates, where our DFT code's match a calculation with all the electrons."}, "notes": ["A Bader charge is not an oxidation state: in a salt it's usually smaller, and in an alloy it also counts how the atoms share the space.", "Our own script averages the atoms' charges, and gives any maximum of the density on a bond between two like atoms of a non-metal or metalloid to those atoms.", "The values leave out spin–orbit coupling.", "The remaining notes are on the crystal's structure and ground state.", "The gap of a halide in r²SCAN+rVV10 is typically 25 to 35% too narrow, by our tests."], "values": {"mean_charges_e": {"Ca": 1.6, "Cd": 1.23, "Sn": 1.4, "Cl": -0.7}, "mean_basin_volumes_Å3": {"Ca": 13.1, "Cd": 15.8, "Sn": 22.5, "Cl": 32.1}}, "structure": {"cell": {"a": 6.815, "c": 12.186}, "sites": [["Ca", "2c", "1/3", "2/3", 0.25], ["Cd", "2d", "2/3", "1/3", 0.25], ["Sn", "2b", 0, 0, 0], ["Cl", "12i", 0.0107, 0.3547, 0.6273]], "relaxed_in": "r²SCAN+rVV10", "starting_structure": "a calculated one from the Alexandria database"}, "ground_state": {"method": "r²SCAN+rVV10", "program": "our DFT code", "energy_above_hull_meV_per_atom": 38, "magnetic_order": "none"}, "run_times": {"this_property": ["Our DFT code, r²SCAN+rVV10 single point with Bader charges (18 atoms, 75 k-points): 38 s on 4 vCPUs (Intel Xeon)."]}}